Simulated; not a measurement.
{"formula": "KAl(BH4)4", "space_group": "Fddd", "property": "relaxed structure and formation energy", "method": {"name": "r²SCAN", "program": "dft", "known_error": "On compounds other than oxides and halides in our tests, it missed measured formation enthalpies by 0.06 eV per atom and volumes by 1.6% on average. Its competing phases and elements may have used any of our builds. Put on one zero, their energies agreed within 0.13 meV per atom in nine of ten, but about one magnetic run in fifty ended in another state."}, "notes": ["The hull is built from a list of measured and predicted phases of these elements, in the same method. Most of those were relaxed by a learned potential and then loosely by DFT, which in a few left the potential's cell as it was.", "The formation energy leaves out zero-point energy, which matters with so much hydrogen.", "A label such as H1 counts that element's sites, in the structure's order.", "The formation energy is relative to bcc K, fcc Al, α-rhombohedral B and H₂ molecules.", "Our list of phases has no other structure of this formula, so none was compared.", "The gap in r²SCAN is typically 20 to 30% too narrow, by our tests."], "structure": {"origin_choice": 2, "cell": {"a": 9.733, "b": 12.135, "c": 14.653}, "sites": [["K", "8a", 0.125, 0.125, 0.125], ["Al", "8b", 0.125, 0.125, 0.625], ["B", "32h", 0.0233, 0.3074, 0.9774], ["H", "32h", 0.0149, 0.0469, 0.8049], ["H", "32h", 0.013, 0.3437, 0.7914], ["H", "32h", 0.0535, 0.0003, 0.6787], ["H", "32h", 0.1116, 0.279, 0.2909]], "relaxed_in": "r²SCAN", "before_relaxation": {"source": "a calculated one from the Materials Project", "space_group": "Fddd", "origin_choice": 2, "cell": {"a": 9.929, "b": 13.491, "c": 14.821}, "sites": [["K", "8a", 0.125, 0.125, 0.125], ["Al", "8b", 0.125, 0.125, 0.625], ["B", "32h", 0.0216, 0.307, 0.9723], ["H", "32h", 0.0059, 0.0403, 0.8002], ["H", "32h", 0.0092, 0.3521, 0.7884], ["H", "32h", 0.062, 0.0092, 0.677], ["H", "32h", 0.119, 0.2827, 0.3065]]}}, "values": {"formation_energy_eV_per_atom": -0.226, "energy_above_hull_meV_per_atom": 0, "cohesive_energy_eV_per_atom": 3.25, "band_gap_eV": 7.1, "gap_is_direct": false, "least_direct_gap_eV": 7.15, "density_g_per_cm3": 0.96, "volume_Å3_per_atom": 9.83, "magnetic_order": "none", "dimensions_of_bonding": 3, "is_polar": false, "nearest_neighbours_Å": {"B–H": 1.2, "Al–H": 1.84, "K–H": 2.69}, "neighbours": {"K": "12 H (4 at 2.69, 4 at 2.86 and 4 at 3.07 Å)", "Al": "8 H (4 at 1.84 and 4 at 1.86 Å)", "B": "4 H (2 at 1.20 and 2 at 1.24 Å)", "H1": "1 B at 1.20 Å and 1 K at 2.69 Å", "H2 and H3": "1 B at 1.24 Å and 1 Al at 1.84 to 1.86 Å", "H4": "1 B at 1.20 Å and 2 K at 2.86 and 3.07 Å"}, "shortest_distances_of_other_pairs_Å": {"K–B": 3.25}, "lowest_mixture_of_other_formulas": [{"formula": "K2B12H12", "space_group": "Fm-3", "share_of_atoms": 0.354, "formation_energy_eV_per_atom": -0.409, "structure_is_from": "the Materials Project"}, {"formula": "H2", "share_of_atoms": 0.354}, {"formula": "AlH3", "space_group": "R-3c", "share_of_atoms": 0.182, "formation_energy_eV_per_atom": -0.068, "structure_is_from": "the Materials Project"}, {"formula": "KBH4", "space_group": "P4_2/nmc", "share_of_atoms": 0.109, "formation_energy_eV_per_atom": -0.455, "structure_is_from": "the Materials Project"}], "energy_above_that_mixture_meV_per_atom": -19}, "notes_on_the_results": {"notes": ["DFT reaches this structure both by itself and after a learned potential has taken the relaxation's first steps. No distortion of lower symmetry was looked for, except any that an order of spins or orbitals brings, so the crystal may be unstable against one.", "Through its 8 H, Al shares edges with 4 B. Through its 4 H, B shares an edge with 1 Al. That count leaves out K.", "The relaxed crystal is itself among the listed phases, one from the Materials Project, and the Materials Project or the COD lists a sample in its space group.", "No moments survive from a start with parallel spins.", "The band gap is indirect, from a point near k = (0, 0, 0.54) to a point near k = (0, 0.76, 0). The least direct gap lies at a point near k = (0, 0.66, 0). Here k is in the reciprocal axes of the conventional cell."]}, "run_times": {"relaxation_and_ground_state": ["The learned potential PET-MAD, first guess at the structure, which DFT may not use (44 atoms): 20 s on 4 vCPUs (AMD EPYC).", "r²SCAN single point, 3 runs (44 atoms): from 7 s to 9 s (both of those: 3×3×3 k-mesh, spin-polarised) on 16 vCPUs (AMD EPYC), summing to 23 s.", "r²SCAN relaxation, 3 runs (44 atoms): from 4 s (16 k-points, 2 steps) to 9 s (16 k-points, 7 steps) on 16 vCPUs (AMD EPYC), summing to 21 s.", "r²SCAN single point with band energies, 2 runs (44 atoms, 3×3×3 k-mesh): 8 s (bands at 38 k-points) and 11 s (bands at 58 k-points) on 16 vCPUs (AMD EPYC).", "Together these used 18 vCPU-minutes."]}}